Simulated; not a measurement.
{"subject": "A step of wet etching: the Ge–Ge bond of Ge(GeH₃)(SiH₃)(OH)–GeH₃, attacked in water by water, with 3 further water molecules", "context": "The cluster is a free molecule that stands for one site of SiGe, with no lattice to hold it. The etchant is met in rinses and every aqueous bath. Clusters and etchants are crossed systematically, so this needn't be a workable etch, and one step's rate isn't a film's etch rate.", "cluster_smiles": "[OH][Ge:1]([SiH3])([GeH3])[GeH3:2]", "etchant_smiles": "[OH2:3]", "numbered_atoms": "1 is the centre, 2 leaves it, and 3 or an atom like it attacks. Protons on N, O, S and halogens are free to move, so the names are of the starting forms.", "total_charge": 0, "method": {"search": "A learned potential (OrbMol-v2), with a correction for the solvent that we fitted to DFT, searched at random for the complexes, intermediates and saddles, with protons passing directly or by way of the other molecules. It kept only paths on which the named etchant breaks the named bond, though a water may bind the centre too, and which leave the cluster's other bonds whole. So an attack by another of the molecules, on another bond or on a capping group may be faster. Most of that search ran on a quicker network that we taught to copy the potential, which then refined the lowest. All structures are closed shells, so no path by way of radicals, or of the solid's own electrons and holes, was searched.", "structures_and_vibrations": "B3LYP-D4 in PySCF, in a C-PCM continuum of water with SMD's radii (but at least 2 Å for metals), then converged the lowest candidates, followed each saddle downhill to both its ends by relaxations in short steps, and gave the vibrations, by differences of its forces. Its basis is def2-SVP on H to F, and def2-TZVP on heavier atoms without the main groups' f functions, with diffuse functions on N, chalcogens and halogens. Every structure, vibration and energy here is from DFT or beyond. ", "energies": "Final energies are single points by PySCF, in the def2-TZVPD basis with density fitting, in SMD's continuum of water at 25 °C, with SMD18's radii for Br and I and at least 2 Å for each metal. Elements past Kr have def2's scalar-relativistic core potentials, and there is no other relativity, no spin–orbit coupling and no counterpoise correction. The second continuum is C-PCM, with 1.2 times the van der Waals radii (1.32 Å for H, and at least 2.4 Å for metals) and no surface tensions. The values in a vacuum are on the same structures. There most ions with two or more negative charges don't bind their last electrons, which only the basis holds in. CCSD(T) is a composite estimate of its basis limit in a vacuum, with ωB97M-V's solvation energy added: Hartree–Fock in quadruple zeta, MP2's correlation extrapolated from triple and quadruple zeta (both by PySCF), and Psi4's DLPNO-CCSD(T) less its local MP2 in triple zeta, with its normal cut-offs, but for a tight one on pairs and looser ones on triples. The bases are jun-cc-pV(n+d)Z for H, B to F and Al to Cl, cc-pwCVnZ for the d block, and aug-cc-pwCVnZ less its highest diffuse shell for the heavier p block, with core potentials from Cu on. The d block's outer cores and the heavier p block's d shells are correlated, and other cores are frozen. On 14 small reactions of ours, the local approximation was 0.014 eV (0.6% of their mean size) from canonical CCSD(T) on average, and at most 0.04 eV (3%), and bound every complex a little too weakly.", "charges_and_bond_orders": "Charges, Wiberg's bond orders (both in intrinsic atomic orbitals) and frontier levels are ωB97M-V's in SMD. Atoms are numbered by their lines in that point's own structure, and angles are in degrees.", "free_energies": "A free energy adds to each method's energy the zero-point and thermal terms of a rigid rotor and harmonic oscillator, with Grimme's free-rotor entropy for soft modes, at 1 mol/L. Each state is the lowest arrangement that was found for it, with no symmetry number or entropy of conformers, so values are for one bond. Changes of conformer and of hydrogen bonds, the moves of protons away from an intermediate's centre or within the reactants' and products' complexes, and a metal's uptake of water are all taken to be fast.", "barriers_and_rates": "The barrier is the largest rise in free energy along the path, from the separate reactants, their complex, or any intermediate that is reached before that rise's top. B3LYP-D4, with estimated thermal terms, judges which minima off the path are so reached. But where such a minimum seemed deep enough to raise the barrier, and its way in lay within about 30 kJ/mol of that top, ωB97M-V at 25 °C settles it for all methods. Every method's barrier is along the path that is lowest by ωB97M-V, which needn't be its own lowest. Rates are Eyring's, with no tunnelling or recrossing. The continuum is that of pure water at 25 °C at every temperature, which is a rough stand-in for a hot or concentrated bath, and its own entropy is counted in the energy. Bringing molecules together costs a gas's entropy here, so a barrier from the separate reactants probably grows too fast with temperature, by roughly 15 kJ/mol in 100 K, and these rates give no reliable activation energy."}, "known_errors": "These calculations missed their check against measurements, in every method. On 31 measured rates of molecules in water, ωB97M-V's barriers are 13 kJ/mol (17%) off on average, which is over a hundredfold in rate. It orders 49 of 53 clearly different pairs of molecules' rates rightly, but its differences are about as far off as the measured ones are large. Against 19 etch rates of Si, Ge and their compounds, each taken as one site's barrier, it's 27 kJ/mol (30%) off, and orders only 16 of 21 clear pairs rightly, so it doesn't predict selectivities. Its 22 activation energies are 30 kJ/mol (51%) too low on average. No molecule tested an oxidation, fluoride's attack on Si, or any bond of Si or Ge but Si–O, and nothing tested HfO₂, ZrO₂, a low-k film or any III–V compound but AlN. For bonds of Ge, ωB97M-V rightly makes SiGe slower than Si in TMAH, but with a barrier 40 kJ/mol (46%) too high. That of Ge in H₂O₂ is 57 (83%) too high, which wrongly makes it slower than Si there, though it really etches far faster. In our own tests, three new searches in place of the one, with an earlier and less thorough way of following them up, moved 102 barriers by 4 kJ/mol (6%) on average, 13 of them by over 10, and by at most 26. Converging and vibrating the structures again in a triple-zeta basis on every atom moved 21 smaller cases' barriers by 1.2 kJ/mol (1.4%) on average, and by at most 4. The forces leave out the grid's response. Adding it, on a finer grid, moved 34 structures' free energies by 0.3 kJ/mol on average (0.4% of a typical barrier), and by at most 3.", "separate_reactants": {"about": "The zero of every level is the cluster alone at 1 mol/L, and the etchant together with its waters at 13.8 mol/L, which is pure water's 55.3 shared among such clusters, each in the continuum.", "cluster": {"centre": "Ge2", "centre's_charge": 0.42, "centre's_neighbours": [{"atoms": "Ge2–Ge5", "group": "GeH₃, which leaves", "length_ang": 2.449, "bond_order": 0.95, "charge": 0.26}, {"atoms": "Ge2–O1", "group": "OH", "length_ang": 1.852, "bond_order": 0.73, "charge": -0.89, "hydrogen_bonds_accepted": 0, "angle_from_the_leaving_atom": 108}, {"atoms": "Ge2–Si3", "group": "SiH₃", "length_ang": 2.396, "bond_order": 0.97, "charge": 0.44, "angle_from_the_leaving_atom": 114}, {"atoms": "Ge2–Ge4", "group": "GeH₃", "length_ang": 2.449, "bond_order": 0.95, "charge": 0.26, "angle_from_the_leaving_atom": 112}], "highest_filled_eV": -8.984, "lowest_empty_eV": 0.911}, "etchant_with_its_waters": {"molecules": "4 H₂O", "highest_filled_eV": -11.552}}, "mechanism": "direct: no adduct of the new group was found to lie on the path", "lowest_path_found": [{"point": "the reactants' complex", "molecules": "Ge₃SiH₁₀O + 4 H₂O", "free_energy_at_25_C_kJ_per_mol": {"ωB97M-V": 16.1, "PBE0-D3(BJ)": 11.1, "r²SCAN-D4": 12.6, "LC-ωPBE-D3(BJ)": 14.7, "ωB97M-V in C-PCM": 20.2}, "energy_without_thermal_terms_by_ωB97M-V_kJ_per_mol": -35.2, "centre": "Ge2", "centre's_charge": 0.4, "centre's_neighbours": [{"atoms": "Ge2–Ge5", "group": "GeH₃, which leaves", "length_ang": 2.447, "bond_order": 0.96, "charge": 0.27}, {"atoms": "Ge2–O1", "group": "OH", "length_ang": 1.85, "bond_order": 0.73, "charge": -0.85, "hydrogen_bonds_accepted": 1, "angle_from_the_leaving_atom": 107}, {"atoms": "Ge2–Si3", "group": "SiH₃", "length_ang": 2.397, "bond_order": 0.97, "charge": 0.44, "angle_from_the_leaving_atom": 114}, {"atoms": "Ge2–Ge4", "group": "GeH₃", "length_ang": 2.451, "bond_order": 0.95, "charge": 0.25, "angle_from_the_leaving_atom": 112}]}, {"point": "saddle 1", "what": "Between the two ends of its descents, Ge2–O9 forms, Ge2–Ge5 breaks and H26 moves from O9 to Ge5.", "unstable_mode_per_cm": "53i", "that_mode_mostly_changes": ["Ge5–H26", "Ge2–Ge5"], "free_energy_at_25_C_kJ_per_mol": {"ωB97M-V": 144.9, "PBE0-D3(BJ)": 143.1, "r²SCAN-D4": 140.4, "LC-ωPBE-D3(BJ)": 158.0, "ωB97M-V in C-PCM": 148.7}, "energy_without_thermal_terms_by_ωB97M-V_kJ_per_mol": 100.5, "centre": "Ge2", "centre's_charge": 0.8, "centre's_neighbours": [{"atoms": "Ge2–Ge5", "group": "GeH₃, which leaves", "length_ang": 3.41, "bond_order": 0.17, "charge": -0.36}, {"atoms": "Ge2–O1", "group": "OH", "length_ang": 1.84, "bond_order": 0.72, "charge": -0.83, "hydrogen_bonds_accepted": 1, "angle_from_the_leaving_atom": 165}, {"atoms": "Ge2–Si3", "group": "SiH₃", "length_ang": 2.397, "bond_order": 0.95, "charge": 0.45, "angle_from_the_leaving_atom": 75}, {"atoms": "Ge2–Ge4", "group": "GeH₃", "length_ang": 2.441, "bond_order": 0.95, "charge": 0.3, "angle_from_the_leaving_atom": 81}, {"atoms": "Ge2–O9", "group": "OH₂", "length_ang": 1.95, "bond_order": 0.52, "charge": -0.68, "hydrogen_bonds_accepted": 0, "angle_from_the_leaving_atom": 71}], "other_changing_bonds": [{"atoms": "Ge5–H26", "length_ang": 2.499, "bond_order": 0.07}]}, {"point": "the products' complex", "molecules": "Ge₂SiH₈O₂ + GeH₄ + 3 H₂O", "free_energy_at_25_C_kJ_per_mol": {"ωB97M-V": 14.1, "PBE0-D3(BJ)": 27.5, "r²SCAN-D4": 19.2, "LC-ωPBE-D3(BJ)": 15.1, "ωB97M-V in C-PCM": 22.7}, "energy_without_thermal_terms_by_ωB97M-V_kJ_per_mol": -21.6, "centre": "Ge2", "centre's_charge": 0.86, "centre's_neighbours": [{"atoms": "Ge2–Ge5", "group": "GeH₄, which leaves", "length_ang": 4.172, "bond_order": 0, "charge": 0.39}, {"atoms": "Ge2–O1", "group": "OH", "length_ang": 1.847, "bond_order": 0.71, "charge": -0.84, "hydrogen_bonds_accepted": 1}, {"atoms": "Ge2–Si3", "group": "SiH₃", "length_ang": 2.404, "bond_order": 0.95, "charge": 0.43}, {"atoms": "Ge2–Ge4", "group": "GeH₃", "length_ang": 2.448, "bond_order": 0.94, "charge": 0.27}, {"atoms": "Ge2–O7", "group": "OH", "length_ang": 1.82, "bond_order": 0.75, "charge": -0.85, "hydrogen_bonds_accepted": 1}], "imaginary_modes_counted_as_real_per_cm": ["11i"]}], "barrier": {"at_25_C_kJ_per_mol": {"ωB97M-V": 144.9, "PBE0-D3(BJ)": 143.1, "r²SCAN-D4": 140.4, "LC-ωPBE-D3(BJ)": 158.0, "ωB97M-V in C-PCM": 148.7}, "range_over_the_methods_kJ_per_mol": 17.6, "that_range_as_percent_of_ωB97M-V's_barrier": 12, "by_ωB97M-V_it_runs": "from the separate reactants to saddle 1", "its_parts_by_ωB97M-V_kJ_per_mol": {"energy_in_a_vacuum": 128.7, "the_continuum": -28.2, "zero_point_energy": -0.9, "thermal_enthalpy": -0.7, "minus_T_times_entropy": 46.0}, "the_same_rise_by_the_structures'_B3LYP-D4_kJ_per_mol": 150.1}, "rates": [{"celsius": 25, "barrier_by_ωB97M-V_kJ_per_mol": 144.9, "log10_of_the_rate_per_second_in_pure_water": {"ωB97M-V": -12.6, "PBE0-D3(BJ)": -12.3, "r²SCAN-D4": -11.8, "LC-ωPBE-D3(BJ)": -14.9, "ωB97M-V in C-PCM": -13.3}}, {"celsius": 80, "barrier_by_ωB97M-V_kJ_per_mol": 153.9, "log10_of_the_rate_per_second_in_pure_water": {"ωB97M-V": -9.9, "PBE0-D3(BJ)": -9.6, "r²SCAN-D4": -9.2, "LC-ωPBE-D3(BJ)": -11.8, "ωB97M-V in C-PCM": -10.5}}, {"celsius": 160, "barrier_by_ωB97M-V_kJ_per_mol": 167.0, "log10_of_the_rate_per_second_in_pure_water": {"ωB97M-V": -7.2, "PBE0-D3(BJ)": -7.0, "r²SCAN-D4": -6.6, "LC-ωPBE-D3(BJ)": -8.8, "ωB97M-V in C-PCM": -7.6}}], "another_path": {"mechanism": "direct: no adduct of the new group was found to lie on the path", "points": ["the reactants' complex", {"point": "held point 1", "what": "No lower saddle was found for this part, in which Ge2–O7 forms and Ge2–Ge5 breaks. In its place this is the structure relaxed with Ge2–Ge5 held apart, from which DFT falls to the bonded side when it's let go.", "force_left_on_that_bond_eV_per_ang": 0.15, "free_energy_at_25_C_kJ_per_mol": {"ωB97M-V": 145.7, "PBE0-D3(BJ)": 148.0, "r²SCAN-D4": 144.7, "LC-ωPBE-D3(BJ)": 163.0, "ωB97M-V in C-PCM": 156.4}, "energy_without_thermal_terms_by_ωB97M-V_kJ_per_mol": 99.0, "centre": "Ge2", "centre's_charge": 0.84, "centre's_neighbours": [{"atoms": "Ge2–Ge5", "group": "GeH₃, which leaves", "length_ang": 3.995, "bond_order": 0.04, "charge": -0.4}, {"atoms": "Ge2–O1", "group": "OH", "length_ang": 1.83, "bond_order": 0.76, "charge": -0.83, "hydrogen_bonds_accepted": 1, "angle_from_the_leaving_atom": 172}, {"atoms": "Ge2–Si3", "group": "SiH₃", "length_ang": 2.403, "bond_order": 0.95, "charge": 0.44, "angle_from_the_leaving_atom": 68}, {"atoms": "Ge2–Ge4", "group": "GeH₃", "length_ang": 2.445, "bond_order": 0.94, "charge": 0.31, "angle_from_the_leaving_atom": 75}, {"atoms": "Ge2–O7", "group": "OH₂", "length_ang": 1.922, "bond_order": 0.57, "charge": -0.69, "hydrogen_bonds_accepted": 0, "angle_from_the_leaving_atom": 86}]}, {"point": "intermediate 1", "what": "an intermediate with the bond broken and a new group on the centre", "molecules": "Ge₂SiH₉O₂⁺ + GeH₃⁻ + 3 H₂O", "free_energy_at_25_C_kJ_per_mol": {"ωB97M-V": 132.8, "PBE0-D3(BJ)": 129.9, "r²SCAN-D4": 123.9, "LC-ωPBE-D3(BJ)": 145.1, "ωB97M-V in C-PCM": 138.6}, "energy_without_thermal_terms_by_ωB97M-V_kJ_per_mol": 91.5, "centre": "Ge2", "centre's_charge": 0.83, "centre's_neighbours": [{"atoms": "Ge2–Ge5", "group": "GeH₃, which leaves", "length_ang": 4.202, "bond_order": 0, "charge": -0.3}, {"atoms": "Ge2–O1", "group": "OH", "length_ang": 1.81, "bond_order": 0.79, "charge": -0.84, "hydrogen_bonds_accepted": 1, "angle_from_the_leaving_atom": 90}, {"atoms": "Ge2–Si3", "group": "SiH₃", "length_ang": 2.408, "bond_order": 0.94, "charge": 0.44, "angle_from_the_leaving_atom": 68}, {"atoms": "Ge2–Ge4", "group": "GeH₃", "length_ang": 2.439, "bond_order": 0.95, "charge": 0.32, "angle_from_the_leaving_atom": 148}, {"atoms": "Ge2–O6", "group": "OH₂", "length_ang": 1.915, "bond_order": 0.58, "charge": -0.69, "hydrogen_bonds_accepted": 0, "angle_from_the_leaving_atom": 46}]}, {"point": "saddle 2", "what": "Between the two ends of its descents, H20 moves from O6 to Ge5.", "unstable_mode_per_cm": "563i", "that_mode_mostly_changes": ["Ge5–H20", "O6–H20"], "free_energy_at_25_C_kJ_per_mol": {"ωB97M-V": 125.3, "PBE0-D3(BJ)": 120.5, "r²SCAN-D4": 112.3, "LC-ωPBE-D3(BJ)": 134.1, "ωB97M-V in C-PCM": 128.5}, "energy_without_thermal_terms_by_ωB97M-V_kJ_per_mol": 94.1, "note": "By ωB97M-V, with the thermal terms, it lies under a neighbouring minimum, and so is no barrier from that side.", "centre": "Ge2", "centre's_charge": 0.83, "centre's_neighbours": [{"atoms": "Ge2–Ge5", "group": "GeH₃, which leaves", "length_ang": 4.207, "bond_order": 0, "charge": -0.2}, {"atoms": "Ge2–O1", "group": "OH", "length_ang": 1.815, "bond_order": 0.78, "charge": -0.84, "hydrogen_bonds_accepted": 1, "angle_from_the_leaving_atom": 90}, {"atoms": "Ge2–Si3", "group": "SiH₃", "length_ang": 2.407, "bond_order": 0.94, "charge": 0.44, "angle_from_the_leaving_atom": 71}, {"atoms": "Ge2–Ge4", "group": "GeH₃", "length_ang": 2.44, "bond_order": 0.96, "charge": 0.31, "angle_from_the_leaving_atom": 147}, {"atoms": "Ge2–O6", "group": "OH₂", "length_ang": 1.893, "bond_order": 0.61, "charge": -0.72, "hydrogen_bonds_accepted": 0, "angle_from_the_leaving_atom": 43}], "other_changing_bonds": [{"atoms": "Ge5–H20", "length_ang": 1.952, "bond_order": 0.42}, {"atoms": "O6–H20", "length_ang": 1.149, "bond_order": 0.48}]}, "the products' complex"], "barrier_at_25_C_kJ_per_mol": {"ωB97M-V": 145.7, "PBE0-D3(BJ)": 148.0, "r²SCAN-D4": 144.7, "LC-ωPBE-D3(BJ)": 163.0, "ωB97M-V in C-PCM": 156.4}}, "net_reaction": {"about": "That bond's reaction with the neutral reagent, between separate molecules in the continuum with no explicit water, each at 1 mol/L but for water, which is pure. Against eight measured equilibria, ωB97M-V's net reactions are 28 kJ/mol (109%) too favourable for the four in which HF replaces a borate's OH, and 6 (47%) off on average for the rest.", "smiles": "O + [OH][Ge]([SiH3])([GeH3])[GeH3] >> [GeH4] + [OH][Ge]([OH])([SiH3])[GeH3]", "free_energy_at_25_C_kJ_per_mol": {"ωB97M-V": -11.8, "PBE0-D3(BJ)": 1.7, "r²SCAN-D4": -10.1, "LC-ωPBE-D3(BJ)": -6.5, "CCSD(T)": -4.9, "ωB97M-V in C-PCM": -12.3}, "energy_without_thermal_terms_by_ωB97M-V_kJ_per_mol": 7.2}, "other_saddles_or_held_points": {"about": "These are the structures' own B3LYP-D4 energies, with no thermal terms, above the reactants' complex. None is on the paths above.", "list": [{"between": ["the reactants' complex", "a side reaction's product"], "is_a_saddle": true, "energy_kJ_per_mol": 123.4, "changing_bonds_ang": ["O–Ge 1.95", "O–H 1.03", "Ge–O 2.40", "O–H 1.53", "O–H 1.48", "O–H 1.05"]}, {"between": ["the reactants' complex", "an adduct"], "is_a_saddle": true, "energy_kJ_per_mol": 126.5, "changing_bonds_ang": ["Ge–O 1.97", "O–H 1.28", "O–H 1.15"]}, {"between": ["the products' complex", "an intermediate with the bond broken and a new group on the centre"], "is_a_saddle": true, "energy_kJ_per_mol": 135.1, "changing_bonds_ang": ["Ge–H 1.92", "O–H 1.19"]}, {"between": ["an intermediate with the bond broken and a new group on the centre", "an adduct"], "is_a_saddle": true, "energy_kJ_per_mol": 138.0, "changing_bonds_ang": ["Ge–Ge 3.65"]}]}, "starts_in_the_search": 8998, "series": ["Ge(OH)–GeH₃, with SiH₃ or GeH₃ on the centre, in which what changes is the number of GeH₃ groups on the centre", "Ge(GeH₃)(SiH₃)(OH)–GeH₃ with each etchant"], "structures_ang": {"the separate cluster": ["O 1.794 0.904 -0.881", "Ge 0.295 0.098 -0.149", "Si 0.774 -2.224 -0.500", "Ge 0.192 0.731 2.215", "Ge -1.657 0.904 -1.389", "H 1.744 1.869 -0.801", "H 2.038 -2.598 0.186", "H -0.338 -3.040 0.052", "H 0.911 -2.511 -1.952", "H 1.467 0.281 2.959", "H 0.060 2.263 2.347", "H -1.031 0.071 2.883", "H -1.790 2.432 -1.224", "H -2.940 0.237 -0.854", "H -1.519 0.582 -2.892"], "the reactants' complex": ["O -0.604 -0.814 -1.048", "Ge -1.219 -0.566 0.679", "Si -3.532 -0.042 0.333", "Ge 0.046 1.283 1.675", "Ge -0.829 -2.665 1.874", "O -0.447 1.491 -2.410", "O 2.104 2.324 -1.954", "O 3.279 0.471 -0.331", "O 1.922 -1.846 -0.835", "H 0.309 -1.198 -1.025", "H -4.190 0.177 1.646", "H -3.665 1.191 -0.486", "H -4.212 -1.161 -0.370", "H 1.447 0.815 2.121", "H -0.700 1.813 2.918", "H 0.210 2.438 0.668", "H -1.610 -3.825 1.222", "H 0.676 -3.010 1.844", "H -1.273 -2.530 3.344", "H -0.523 0.616 -1.938", "H -0.616 1.294 -3.343", "H 1.166 2.048 -2.132", "H 2.032 3.182 -1.510", "H 2.447 -1.030 -0.629", "H 3.052 0.717 0.580", "H 1.884 -2.336 0.001", "H 2.846 1.164 -0.894"], "saddle 1": ["O -0.511 1.486 -1.428", "Ge -0.760 -0.181 -0.689", "Si -2.115 -1.531 -2.134", "Ge -1.064 0.266 1.691", "Ge -0.383 -3.355 0.498", "O 2.010 2.481 1.628", "O 2.931 0.549 0.030", "O 0.240 3.680 -0.041", "O 1.072 -0.763 -1.023", "H -0.426 1.490 -2.394", "H -1.234 -2.398 -2.950", "H -2.902 -0.642 -3.030", "H -3.033 -2.336 -1.297", "H 0.252 -0.048 2.418", "H -1.437 1.748 1.875", "H -2.195 -0.637 2.203", "H 0.616 -3.938 1.592", "H -0.546 -4.700 -0.339", "H -1.707 -3.520 1.360", "H 1.324 2.951 1.083", "H 1.515 2.063 2.349", "H 3.465 0.991 -0.648", "H 2.593 1.277 0.628", "H -0.554 4.031 0.390", "H -0.075 2.902 -0.569", "H 1.081 -1.672 -0.627", "H 1.841 -0.194 -0.577"], "the products' complex": ["O -1.380 -2.224 -0.628", "Ge -0.728 -0.774 0.314", "Si -2.485 0.127 1.685", "Ge 1.389 -1.633 1.193", "Ge 1.397 2.614 1.501", "O 1.710 -0.415 -2.410", "O -0.429 0.494 -0.958", "O -1.802 2.840 -0.997", "O 0.556 -2.909 -2.450", "H -2.243 -2.045 -1.034", "H -3.702 0.305 0.853", "H -2.062 1.428 2.253", "H -2.766 -0.834 2.780", "H 2.549 -0.785 0.647", "H 1.554 -3.096 0.741", "H 1.379 -1.567 2.730", "H 0.861 1.335 2.162", "H 2.117 2.258 0.191", "H 2.383 3.309 2.459", "H 2.449 -0.468 -1.785", "H 1.361 -1.341 -2.466", "H 0.224 3.565 1.208", "H 0.364 0.269 -1.507", "H -1.370 3.382 -0.320", "H -1.272 2.006 -1.010", "H 0.153 -3.114 -3.307", "H -0.204 -2.725 -1.843"], "held point 1": ["O -1.484 1.697 -1.502", "Ge -0.168 0.537 -0.985", "Si 1.248 1.879 0.419", "Ge 0.430 -0.995 -2.794", "Ge 2.939 -1.561 0.396", "O -2.068 0.760 2.205", "O -1.233 -0.554 0.185", "O -0.415 -2.911 0.779", "O -2.714 2.871 0.655", "H -2.082 1.323 -2.169", "H 1.362 1.252 1.754", "H 2.568 2.041 -0.228", "H 0.592 3.208 0.550", "H 1.822 -0.607 -3.312", "H -0.626 -0.828 -3.905", "H 0.418 -2.430 -2.252", "H 3.729 -1.203 1.748", "H 4.133 -2.453 -0.202", "H 2.218 -2.847 1.067", "H -2.301 1.612 1.745", "H -1.350 0.980 2.819", "H -1.552 -0.082 1.045", "H -0.889 -1.495 0.411", "H -0.600 -3.529 0.053", "H 0.566 -2.884 0.844", "H -2.244 3.697 0.845", "H -2.299 2.522 -0.171"], "intermediate 1": ["O -0.952 -0.889 -0.988", "Ge 0.134 0.553 -1.126", "Si -1.060 2.600 -0.695", "Ge 1.628 0.119 -3.004", "Ge -0.310 1.252 2.994", "O 1.289 0.383 0.392", "O -2.819 -0.675 0.970", "O 0.456 -3.207 -0.792", "O 2.401 -1.915 0.549", "H -1.642 -0.792 -0.280", "H -1.645 3.040 -1.985", "H -0.096 3.610 -0.200", "H -2.133 2.355 0.295", "H 2.211 -1.292 -2.835", "H 2.742 1.176 -2.987", "H 0.812 0.217 -4.302", "H -1.789 0.657 3.119", "H 0.121 0.926 4.487", "H -0.728 2.765 3.240", "H 0.819 0.635 1.307", "H 1.763 -0.531 0.480", "H -3.570 -0.129 0.686", "H -2.424 -0.178 1.715", "H -0.037 -3.843 -0.252", "H -0.134 -2.413 -0.867", "H 3.215 -1.940 0.023", "H 1.747 -2.485 0.058"], "saddle 2": ["O -1.017 -0.933 -0.901", "Ge -0.002 0.562 -1.072", "Si -1.283 2.541 -0.585", "Ge 1.372 0.222 -3.059", "Ge -0.106 1.136 3.094", "O 1.213 0.454 0.375", "O -2.739 -0.807 1.205", "O 0.481 -3.196 -0.759", "O 2.487 -1.815 0.423", "H -1.656 -0.880 -0.143", "H -2.041 2.896 -1.810", "H -0.344 3.633 -0.234", "H -2.216 2.272 0.533", "H 2.043 -1.157 -2.950", "H 2.430 1.335 -3.115", "H 0.466 0.283 -4.300", "H 0.566 0.789 4.481", "H -0.541 2.624 3.400", "H -1.514 0.447 3.362", "H 0.766 0.685 1.408", "H 1.742 -0.418 0.414", "H -3.487 -0.221 1.009", "H -2.270 -0.364 1.939", "H 0.661 -3.488 -1.666", "H -0.117 -2.409 -0.854", "H 1.835 -2.400 -0.048", "H 3.271 -1.790 -0.147"]}, "run_times": ["search by a learned potential (OrbMol-v2) plus a model of solvation (27 atoms): 623 s on 32 vCPUs (Intel Xeon).", "convergence of saddles, with the descents to their ends, by B3LYP-D4 in C-PCM water, in PySCF, 9 runs (27 atoms): 612 to 2,041 s each on 8 vCPUs (AMD EPYC).", "relaxation of the lowest candidates by B3LYP-D4 in C-PCM water, in PySCF, 4 runs (15 to 27 atoms): 194 to 687 s each on 8 vCPUs (AMD EPYC).", "vibrations by B3LYP-D4 in C-PCM water, in PySCF, 6 runs (27 atoms): 573 to 835 s each on 32 vCPUs (AMD EPYC).", "def2-TZVPD single points in PySCF, in four functionals in SMD water, and in ωB97M-V also in C-PCM and a vacuum, 16 runs (3 to 27 atoms): 18 to 2,003 s each on 4 vCPUs (AMD EPYC, Intel Xeon).", "search by a learned potential (OrbMol-v2) plus a model of solvation, 3 runs (12 to 15 atoms): 117 to 287 s each on 16 vCPUs (AMD EPYC).", "vibrations by B3LYP-D4 in C-PCM water, in PySCF, 2 runs (13 to 15 atoms): 183 to 209 s each on 16 vCPUs (AMD EPYC, Intel Xeon).", "relaxation of the lowest candidates by B3LYP-D4 in C-PCM water, in PySCF, 4 runs (3 to 13 atoms): 17 to 245 s each on 4 vCPUs (AMD EPYC).", "vibrations by B3LYP-D4 in C-PCM water, in PySCF, 3 runs (3 to 12 atoms): 7 to 235 s each on 4 vCPUs (AMD EPYC, Intel Xeon).", "search by a learned potential (OrbMol-v2) plus a model of solvation, 2 runs (3 to 5 atoms): 10 to 15 s each on 4 vCPUs (AMD EPYC)."]}